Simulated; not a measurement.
{"formula": "Ag2SO4", "space_group": "Fddd", "property": "point defect", "of": {"defect": "Cd on Ag's site"}, "method": {"name": "r²SCAN supercell at one k-point, searched from several starting structures in PBEsol, relaxed in VASP, given its energies by single points in our DFT code, corrected for its size, and set against HSE06's band edges", "program": "VASP 6.6.1 for the supercells' structures, with our DFT code for their energies, our DFT code for the band edges and the permittivity, and pydefect 0.10.1 for the correction", "known_error": "Twenty donors' levels were 0.15 eV from measured ones on average, but the seven deeper than 0.1 eV were 0.4 off and the worst 1.4; formation energies were 0.5 eV off for Schottky and Frenkel pairs, nearly all in halides, and a like calculation of neutral oxygen vacancies was 0.8 eV off. All those tests but the oxygen vacancies' had VASP's energies for the supercells, and not our DFT code's. The cells weren't relaxed again in our DFT code, which would usually change the energies only slightly."}, "notes": ["Charges from +1 to −1 were calculated, in a supercell of 56 atoms whose images lie 10.0 Å apart. There, at one mean-value k-point, away from Γ, VASP relaxed eleven defect structures with PBEsol, and then, with r²SCAN, the best at each charge that the defect held. A relaxation stops, often at its first step in the second functional, once it is predicted to gain under 4 meV more in the first or 8 meV in the second, and that gain is counted. One that runs out of steps may have up to 50 meV left. The size correction (after Kumagai and Oba) uses a static permittivity of 6.1 to 15.6 by axis.", "The remaining notes are on the crystal's structure and ground state.", "r²SCAN puts Cu's and Ag's filled d levels too high, so such a compound's gap is typically 0.8 to 1.5 eV too narrow, and can close."], "caution": "Some of these results are doubtful; see the notes after them.", "structure": {"origin_choice": 2, "cell": {"a": 5.573, "b": 10.963, "c": 12.541}, "sites": [["Ag", "16f", 0.125, 0.4263, 0.125], ["S", "8a", 0.125, 0.125, 0.125], ["O", "32h", 0.0267, 0.2955, 0.4436]], "relaxed_in": "r²SCAN", "starting_structure": "a measured one from the Crystallography Open Database"}, "values": {"host_band_gap_eV": 3.01, "stable_charges": [1, 0], "further_charges_may_be_stable": true, "transition_levels": [{"charges": "+1/0", "above_valence_band_eV": null, "below_conduction_band_eV": null}], "formation_energy_with_fermi_level_at_valence_band_top_eV": {"+1": -0.41, "0": null, "-1": 5.44}, "formation_energy_with_fermi_level_in_mid_gap_eV": 1.1, "growth_for_these_energies": {"favours_the_defect": "most", "chemical_potentials_from_elements_at_0_K_eV": {"Cd": -2.9, "Ag": -0.3}, "in_equilibrium_with": ["solid Ag₃SO₄ from our own calculations", "solid CdSO₄ from the Materials Project"]}, "unpaired_electrons": {"+1": 0, "0": 1}}, "ground_state": {"method": "r²SCAN", "program": "our DFT code", "energy_above_hull_meV_per_atom": 0, "magnetic_order": "none"}, "notes_on_the_results": {"notes": ["Aligned by the mean electrostatic potential, HSE06's valence-band top lies 0.88 eV below r²SCAN's, and its conduction-band bottom 0.49 eV above r²SCAN's, whose gap is 1.64 eV with the supercell's settings. Unless it is said below, a deep level stays put while those edges move, so its depth changes by that edge's shift.", "The formation energies and levels are from single points in our DFT code with r²SCAN, at the same k-point, on the structures that VASP relaxed: the perfect cell's and the defect's at charges of +1 and −1, and also as the trapped electron distorts it. The elements' energies are our DFT code's too, as the chemical potentials are. The structures, the spins, the orbitals that decide which states count and the relaxation that follows a capture are VASP's. So are r²SCAN's own gap and band edges above.", "It isn't known whether the defect can turn negative.", "At a charge of +1, it has 6 O at 2.29 to 2.48 Å, where Ag had 6 O at 2.36 to 2.71 Å. At a charge of 0 the defect has the localised electron. 38% of its orbital is on one Cd, with 15% in all on two Ag nearby. The Cd's 6 bonds to O, of 2.29 to 2.48 Å, lengthen by between 0.15 and 0.29 Å.", "At a charge of −1 it or the atoms near it can rearrange, but the best such structure that was found misses being stable by 0.15 eV where it comes nearest: it has 6 O at 2.69 to 3.11 Å and 2 Ag at 2.85 Å, where Ag had 6 O at 2.36 to 2.71 Å and 2 Ag at 3.01 Å.", "The following capture's numbers are only for information, and aren't settled, since the energy of one of its two charges isn't. At a charge of 0 the defect can capture a hole from the valence-band top, which frees 2.68 eV. The atoms then move, by 5.2 amu^½ Å in mass-weighted distance, and give 1.01 eV to phonons, so the emission peaks at 1.67 eV. Of that relaxation, 0.41 eV is the correction for the cell's size, mostly for the ions' polarisation beyond it. The motion and its forces are only those within the cell. By the forces that set off that motion, the phonons' mean energy is 45 meV, and so the Huang–Rhys factor is 22. That makes the band 0.50 eV wide at half its height in the cold, and 0.60 eV at 300 K. The two states' parabolas cross 0.69 eV up, which is the classical barrier to capture without light. Any error in HSE06's gap passes into these energies.", "At a charge of −1 the extra electrons spread widely from each of the search's usual starting structures that settled in PBEsol, whose conduction band lies too low. So four distorted starting structures were relaxed again at a k-point where that band lies 1.09 eV higher. The lowest structure that kept those electrons localised was relaxed in r²SCAN at the usual k-point, and kept them there too.", "At a charge of 0 the electron is loosely trapped. In our tests such ones came out up to 1.1 eV deeper than in HSE06, so that charge's energy and levels aren't settled.", "These numbers aren't settled, and are only for information. With the Fermi level at the valence-band top, the formation energy came out at 2.28 eV at a charge of 0. A localised carrier's energy is from an orbital of the distorted cell without it, and moves with its band edge from r²SCAN to HSE06. Counted from the valence-band top, the runs put the level (+1/0) at 2.68 eV.", "O₂ is taken as no richer than at 1000 K and 1 bar, and all else is at 0 K. With the Fermi level less than 0.41 eV above the valence-band top its energy is below zero, so it would form until it had pushed the Fermi level back.", "Only the nearest neighbours are listed, so longer bonds may be left out. HSE06 often makes so wide a gap too narrow, by a few tenths of an eV or, in the widest, by over 2 eV, so levels may lie further from one edge or both than is given, and one just inside the true gap may be missed. The edges' error also passes into the formation energies of charged states, and of those with a shallow or localised carrier.", "The remaining notes are on the crystal's structure and ground state.", "Its cell's b ends 7% longer than in the measured structure from which it began, which is beyond the usual error."]}, "run_times": {"this_property": ["Our DFT code, r²SCAN single point, 5 runs: from 10 s (14 atoms, 4×4×4 k-mesh) to 32 s (56 atoms, 1 k-point, charged cell) on 4 vCPUs, summing to 1.9 min.", "Our DFT code, HSE06 single point with band energies (14 atoms, 4×4×4 k-mesh, bands at 1 k-point): 40 s on 16 vCPUs (AMD EPYC).", "Our DFT code, r²SCAN single point with band energies, 2 runs (14 atoms, 162 k-points): 15 s (bands at 4 k-points) and 27 s (bands at 14 k-points) on 4 vCPUs.", "Our DFT code, r²SCAN DFPT Γ-point phonons, permittivity and Born charges with their ground state (14 atoms, 96 k-points, further k-points of its own for the field's response): 38 s on 16 vCPUs (AMD EPYC).", "pydefect, finite-size charge corrections, 15 runs: 2 to 4 s each on 4 vCPUs, summing to 35 s.", "Its runs, timed or not, include those on the perfect crystal, and any on an element, but not those behind its hull of competing phases."]}}